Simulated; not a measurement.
{"formula": "Y2RhPd3Ga4", "space_group": "P-4m2", "property": "optical response and colour of a metal", "method": {"name": "r²SCAN", "program": "dft", "known_error": "In our tests on 21 metals, its reflectance near 633 nm missed the measured one by 4 percentage points in the median, but by 19 to 28 in copper, TiN and AuAl₂, and in an earlier test by 38 in VN."}, "notes": ["The spectrum is that of independent particles, without local fields or spin–orbit coupling. The free electrons' damping isn't calculated, but taken as 0.1 eV. The transitions between bands are smeared by 0.1 eV, and their lifetimes, which would smooth peaks and dips, are left out.", "A reflectance is a flat surface's at normal incidence, and the colour is that of its mirror reflection in daylight. They and ε are means over polarisations. The film is free-standing and has that mean ε, and the sunlight is AM1.5G. The sphere is far smaller than the wavelength, and a value for a range is a mean over photon energy.", "The lowest plasmon is taken as the first energy at which ε₁ rises through zero with an ε₂ under 2, or under 5 if that zero is sharp. The strongest peak of energy loss can lie far higher. Over 8 eV ε₁ often grazes zero, so the plasmon can be many eV wide, and another zero could have counted. Its energy hasn't been tested against measurement."], "structure": {"cell": {"a": 4.178, "c": 10.373}, "sites": [["Y", "2g", 0, 0.5, 0.2471], ["Rh", "1a", 0, 0, 0], ["Pd", "1b", 0.5, 0.5, 0], ["Pd", "2g", 0, 0.5, 0.6362], ["Ga", "1c", 0.5, 0.5, 0.5], ["Ga", "1d", 0, 0, 0.5], ["Ga", "2g", 0, 0.5, 0.8716]], "relaxed_in": "r²SCAN", "starting_structure": "a calculated one from the Alexandria database"}, "values": {"unscreened_plasma_energy_of_free_electrons_eV": 4.87, "least_unscreened_plasma_energy_over_polarisations_eV": 4.17, "polarisation_of_plasmon_and_onset": "across c", "lowest_plasmon_eV": 13.6, "interband_onset_eV": null, "reflectance_percent": {"450 nm": 51, "550 nm": 54, "633 nm": 65, "650 nm": 66}, "permittivity_at_633_nm": {"ε1": -8.7, "ε2": 12}, "interband_ε2": {"0.5 eV": 90, "0.75 eV": 45, "1 eV": 31, "1.25 eV": 22, "1.5 eV": 18, "2 eV": 11, "3 eV": 6.3, "5 eV": 6.1}, "plasmonic_quality_−ε1/ε2_at_633_nm": 0.73, "colour_CIELAB": {"L*": 79, "a*": 5, "b*": 6, "C*": 8}, "sunlight_absorbed_by_an_opaque_piece_percent": 35, "daylight_through_a_10_nm_film_percent": 36, "width_of_hyperbolic_range_eV": 0.0, "absorption_of_a_small_sphere_in_water_um2_per_um3": {"400 to 700 nm": 27, "700 to 1350 nm": 5.0}, "mean_interband_ε2_from_800_to_2500_nm": 36}, "ground_state": {"method": "r²SCAN", "program": "dft", "energy_above_hull_meV_per_atom": 19, "magnetic_order": "none"}, "notes_on_the_results": {"notes": ["The free electrons' plasma energy is 4.87 eV (5.2 across c and 4.2 along c). The plasmon is given for light polarised across c, where the crystal conducts best. That polarisation's ε₁ first rises through zero at 3.33 eV, but with an ε₂ of 6.8 that is too damped to count as a plasmon. The lowest zero that is sharp, or has little loss, is the plasmon at 13.60 eV.", "Up to 8 eV, the mean ε₂ of the transitions between bands has a local peak of 8.9 at 3.9 eV. For light polarised across c, the ε₂ of the transitions between bands is already over 1 at 0.3 eV, the lowest energy that is looked at, so no onset is given. A clear window, in which it stays under 1 just above the plasmon, is looked for only where the plasmon lies under 5 eV.", "At 633 nm, by axis, ε is −7.8 + 14i across c and −10 + 7.8i along c. Depending on the polarisation, it reflects 62% across c and 72% along c, a contrast of 10 points.", "Between 0.5 and 5 eV, a small sphere of it in water absorbs with its most prominent peak at 3.00 eV, where its cross-section for each volume is 44 μm² per μm³ and ε is −2.9 + 6.3i for the polarisation that absorbs most. By 5 eV that cross-section has risen further, to 69. The sphere's plasmon needs ε₁ near −3.5 and a small ε₂.", "From 5.02 eV to 6.28 eV, ε₁ is negative for one polarisation and positive for another, and that is the widest of several such stretches. But to count as hyperbolic it has to be larger in size than ε₂ in both, and no such range is 0.05 eV wide. Within that stretch it comes nearest at 5.56 eV, where ε is 1.2 + 5.6i across c and −2.3 + 5.5i along c."]}, "run_times": {"this_property": ["r²SCAN single point with independent-particle optics (10 atoms, 384 k-points, 192-point k-mesh for the optics, 160 bands, k·p interpolation between the k-points): 97 s on 4 vCPUs (AMD EPYC)."]}}